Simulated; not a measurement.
{"formula": "Tl3BiTe", "space_group": "P2_1/m", "property": "band gap", "method": {"name": "HSE06, without phonons or spin–orbit coupling, but for the values that name the coupling", "program": "dft", "known_error": "In our tests HSE06 closed several narrow gaps, of up to 0.3 eV, and an optical one of 0.75 eV. A zero can also be false where the real crystal has a lower symmetry."}, "notes": ["The calculation keeps the crystal's symmetry, so it could miss a gap that needs orbitals or charges to order, or atoms to pair."], "structure": {"cell": {"a": 7.176, "b": 4.598, "c": 10.287, "beta": 93.34}, "sites": [["Tl", "2e", -0.0054, 0.25, 0.1416], ["Tl", "2e", 0.2372, 0.25, 0.5619], ["Tl", "2e", 0.4919, 0.25, 0.2712], ["Bi", "2e", 0.3644, 0.25, 0.9596], ["Te", "2e", 0.8308, 0.25, 0.6686]], "relaxed_in": "r²SCAN+rVV10", "starting_structure": "a calculated one from the Alexandria database"}, "values": {"band_gap_eV": 0.0, "band_gap_with_spin_orbit_eV": 0.0}, "ground_state": {"method": "r²SCAN+rVV10", "program": "dft", "energy_above_hull_meV_per_atom": 33, "band_gap_eV": 0.0, "band_gap_with_spin_orbit_eV": 0.0, "magnetic_order": "none"}, "notes_on_the_results": {"notes": ["The valence and conduction bands overlap, by at least 0.23 eV.", "When HSE06 is made self-consistent with spin–orbit coupling, any gap is still under 0.05 eV.", "The remaining notes are on the crystal's structure and ground state.", "Spin–orbit coupling takes the ground state's density of states at the Fermi level from 0.06 to 0.11 per eV per atom."]}, "run_times": {"this_property": ["HSE06 single point with band energies (10 atoms, 72 k-points, bands at 10 k-points): 30 s on 32 vCPUs (AMD EPYC).", "HSE06+SOC single point with band energies (10 atoms, 72 k-points, bands at 3 k-points): 2.5 min on 32 vCPUs (AMD EPYC).", "Together these used 95 vCPU-minutes."]}}